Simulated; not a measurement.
{"formula": "Sr3CoO5", "space_group": "I4/mcm", "property": "lattice thermal conductivity", "of": {"temperature_K": 300}, "method": {"name": "harmonic phonons by finite displacements in r²SCAN+U", "program": "Our DFT code for the forces and phonopy 4.13 for the interpolation, with our own scripts for the force constants and sums", "known_error": "In our tests of r²SCAN, 11 of 136 crystals with a measured structure had an imaginary mode, and in 7 crystals whose lowest mode was at 20i to 73i cm⁻¹, VASP's lay within 9 cm⁻¹ of it."}, "notes": ["Wavevectors q are in the reciprocal axes of the conventional cell.", "The remaining notes are on the crystal's structure and ground state.", "In our tests on oxides, the gap in r²SCAN with a U missed measured ones by 0.5 eV on average, and was about as often too wide as too narrow.", "r²SCAN+U can choose the wrong magnetic order, or give one to a crystal that really has none."], "values": {"conductivity_W_per_m_K": null}, "structure": {"cell": {"a": 6.858, "c": 11.219}, "sites": [["Sr", "4a", 0, 0, 0.25], ["Sr", "8h", 0.1745, 0.6745, 0], ["Co", "4b", 0, 0.5, 0.25], ["O", "4c", 0, 0, 0], ["O", "16l", 0.1441, 0.6441, 0.3486]], "relaxed_in": "r²SCAN+U (U = 2.3 eV on Co)", "starting_structure": "a guess, made by putting other elements into a known structure and scaling its cell"}, "ground_state": {"method": "r²SCAN+U", "program": "our DFT code", "energy_above_hull_meV_per_atom": 19, "magnetic_order": "antiferromagnetic"}, "notes_on_the_results": {"notes": ["No conductivity was calculated, since the Boltzmann equation needs every phonon to be real.", "There are imaginary modes at 3 of the 4 wavevectors that were calculated. The lowest calculated mode is 108i cm⁻¹ at the zone-boundary point q = (0, 0, 1). It has 96% of its kinetic energy on O. O moves furthest. So the crystal would distort at 0 K, unless zero-point motion prevents it. Heat can make such a structure stable, which harmonic phonons can't show."]}, "run_times": {"this_property": ["Our DFT code, r²SCAN+U single point, 42 runs (spin-polarised): from 36 s (36 atoms, 108 k-points) to 3.3 min (72 atoms, 54 k-points) on 16 vCPUs (AMD EPYC), summing to 87 min.", "Our DFT code, PBEsol+U single point (36 atoms, 16 k-points, spin-polarised): 24 s on 4 vCPUs (AMD EPYC).", "Our DFT code, PBEsol+U single point, 2 runs (36 atoms, spin-polarised): 17 s (72 k-points) and 25 s (128 k-points) on 16 vCPUs (AMD EPYC).", "Our DFT code, PBEsol+U relaxation (36 atoms, 36 k-points, spin-polarised, 6 steps): 20 s on 16 vCPUs (AMD EPYC).", "Our DFT code, PBEsol+U single point with band energies, 2 runs (36 atoms, 72 k-points, spin-polarised): 30 s (bands at 30 k-points) and 39 s (bands at 45 k-points) on 16 vCPUs (AMD EPYC).", "Our DFT code, PBEsol+U DFPT permittivity and Born charges with their ground state (36 atoms, 72 k-points, further k-points of its own for the field's response, spin-polarised): 87 s on 16 vCPUs (AMD EPYC).", "phonopy, phonon spectrum and thermal properties from given force constants (18 atoms): 6 s on 4 vCPUs (AMD EPYC).", "phonopy, phonon density of states from given force constants (18 atoms): 3 s on 4 vCPUs (AMD EPYC).", "Together these used 24 vCPU-hours."]}}